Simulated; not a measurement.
{"formula": "ScPO4", "space_group": "I4_1/amd", "property": "the phonon spectrum, its stability, and the vibrational entropy and zero-point energy", "method": {"name": "harmonic phonons, starting from the crystal as relaxed in r²SCAN", "program": "dft", "settings": {"functional": "r2SCAN"}, "run_in": "r²SCAN", "as_run": ["Harmonic phonons with r²SCAN, by frozen waves at 4 distinct wavevectors, interpolated by phonopy from a superlattice that is at least 10 Å across. The LO–TO splitting is from Born charges and ε∞ found by perturbation theory with r²SCAN."], "by_quantity": ["standard entropy: r²SCAN, harmonic, at 298 K", "heat capacity: r²SCAN, harmonic, at constant volume, at 298 K", "highest phonon at Γ without LO–TO splitting: r²SCAN, harmonic"], "in_general": "Force constants come from frozen waves, after relaxing the crystal again if the functional is another, and the LO–TO splitting from Born charges. Anharmonicity is left out, so a structure that heat keeps stable can have imaginary modes. Soft modes depend strongly on the cell, and therefore on the functional. Nine in ten simple crystals' entropies lie within 6% of measured ones (76 tests; CRC Handbook; Robie and Hemingway, 1995). The DFT code gives the forces and Born charges. Our own scripts find the force constants and frequencies at the calculated wavevectors. phonopy interpolates between them, and the scripts sum over its modes."}, "notes": ["Harmonic phonons with r²SCAN, by frozen waves at 4 distinct wavevectors, interpolated by phonopy from a superlattice that is at least 10 Å across. The LO–TO splitting is from Born charges and ε∞ found by perturbation theory with r²SCAN.", "Dispersion: every mode's frequency in cm⁻¹ along three lines from Γ, in the reciprocal axes of the conventional cell, up to the wave that doubles the primitive cell. A point with * is interpolated. At ζ = 0 the modes have the field of a long wave along that line."], "values": {"has_no_imaginary_phonon_by_r²SCAN": true, "lowest_optical_phonon_at_Γ_(negative_if_imaginary)_by_r²SCAN_in_cm⁻¹": 124, "highest_phonon_at_Γ_without_the_LO_shift_by_r²SCAN_in_cm⁻¹": 1081, "lowest_phonon_among_the_waves_that_double_the_cell_(negative_if_imaginary)_by_r²SCAN_in_cm⁻¹": 114, "most_imaginary_phonon_(negative_or_0_if_there_is_none)_by_r²SCAN_in_cm⁻¹": 0, "top_of_the_phonon_spectrum_by_r²SCAN_in_cm⁻¹": 1203, "mean_phonon_frequency_by_r²SCAN_in_cm⁻¹": 506, "ratio_of_the_lowest_phonon_gap's_upper_edge_to_its_lower_(1_if_there_is_no_gap)_by_r²SCAN": 1.08, "zero-point_energy_by_r²SCAN_in_meV_per_atom": 94.1, "vibrational_entropy_at_298_K_by_r²SCAN_in_J/(K·mol_of_atoms)": 13.8, "harmonic_heat_capacity_at_298_K_by_r²SCAN_in_J/(K·mol_of_atoms)": 16.0}, "structure": {"origin_choice": 2, "cell": {"a": 6.591, "c": 5.793}, "sites": [["Sc", "4a", 0, 0.75, 0.125], ["P", "4b", 0, 0.25, 0.375], ["O", "16h", 0, 0.0698, 0.2065]], "relaxed_in": "r²SCAN", "starting_structure": "a measured one from the Crystallography Open Database"}, "notes_on_the_results": {"notes": ["Stability: no mode is imaginary at the wavevectors that were calculated, and the interpolation finds none between them, though it can miss a weak instability to a uniform strain.", "At Γ the optical modes are at 124, 184 (×2), 231 (×2), 241, 261, 273 (×2), 320, 326, 326 (×2), 345, 353 (×2), 430, 472, 500 (×2), 562, 585 (×2), 642, 663, 987 (×2), 998, 1019, 1034 (×2), 1072 and 1081 cm⁻¹. That is without the field of a longitudinal wave, with which the highest is 1203 cm⁻¹. No mode elsewhere is higher.", "On the zone's boundary, where a wave doubles the cell, the lowest mode at each point is 114 cm⁻¹ at q = (0, 0, 1), 150 cm⁻¹ at q = (1/2, 0, 1/2) and 164 cm⁻¹ at q = (1/2, 1/2, 0). The softest has 40% of its kinetic energy on Sc, 39% on O and 21% on P, and moves the atoms mostly perpendicular to c. Sc moves furthest. Here q is in the reciprocal axes of the conventional cell.", "Branches, with each element's share of their kinetic energy: 26 from 0 to 594 cm⁻¹ (66% O, 23% Sc, 12% P); 2 from 642 to 685 cm⁻¹ (69% O, 28% P); 8 from 980 to 1203 cm⁻¹ (70% O, 30% P). The widest gap between them spans 295 cm⁻¹. The lowest gap runs from 594 to 642 cm⁻¹, and the frequency of its upper edge is 1.08 times that of its lower edge.", "The mean frequency is 506 cm⁻¹. By element it is 277 for Sc, 650 for P and 527 for O. At 298 K the root-mean-square displacement along one axis, averaged over all directions, is 0.062 Å for Sc, 0.056 Å for P and 0.077 Å for O.", "The zero-point energy is 94.1 meV per atom, and the vibrational free energy, with it, is 77 meV per atom at 298 K, 11 at 600 K and −127 at 1000 K. At 298 K the entropy is 13.8 and the heat capacity at constant volume 16.0 J/(K·mol of atoms), which is 64% of 3R. These leave out anharmonicity and thermal expansion.", "Along (ζ, 0, 0), ζ = 0: 0 (×3), 124, 184 (×2), 231 (×2), 241, 261, 273, 320, 326, 326 (×2), 341, 345, 353, 410, 430, 472, 500, 521, 562, 585 (×2), 642, 663, 987, 998, 1019, 1034 (×2), 1072, 1081, 1133; ζ = 1/2*: 76, 126, 177, 190, 209, 218, 221, 235, 247, 250, 268, 290, 309, 314, 320, 325, 337, 349, 359, 403, 505, 506, 531, 546, 566, 591, 655, 671, 984, 999, 1009, 1021, 1042, 1072, 1099, 1129; ζ = 1: 114 (×2), 194 (×2), 230 (×2), 240 (×2), 250 (×2), 251 (×2), 326 (×2), 329 (×2), 329 (×2), 363 (×2), 498 (×2), 524 (×2), 594 (×2), 659 (×2), 980 (×2), 1002 (×2), 1051 (×2), 1129 (×2).", "Along (ζ, ζ, 0), ζ = 0: as above; ζ = 1/4*: 91, 103, 128, 152, 199, 207, 216, 240, 252, 256, 269, 302, 306, 309, 332, 334, 348, 349, 380, 416, 495, 518, 533, 550, 564, 583, 652, 665, 990, 997, 1014, 1024, 1055, 1080, 1081, 1125; ζ = 1/2: 164 (×2), 178 (×2), 221 (×2), 229 (×2), 246 (×2), 273 (×2), 303 (×2), 318 (×2), 342 (×2), 381 (×2), 524 (×2), 538 (×2), 564 (×2), 664 (×2), 1004 (×2), 1004 (×2), 1083 (×2), 1096 (×2).", "Along (0, 0, ζ), ζ = 0: 0 (×3), 124, 184 (×2), 231 (×2), 241, 261, 273 (×2), 320, 326 (×2), 345, 353 (×2), 430, 472, 500 (×2), 505, 562, 585 (×2), 663, 668, 987 (×2), 998, 1019, 1034 (×2), 1081, 1203; ζ = 1/2*: 132 (×2), 161, 169 (×2), 180 (×2), 249, 265, 271, 308 (×2), 316, 320 (×2), 334, 356 (×2), 387, 408, 492, 518 (×2), 536, 564 (×2), 663, 679, 995 (×2), 1006, 1008, 1028 (×2), 1066, 1195; ζ = 1: 114 (×2), 194 (×2), 230 (×2), 240 (×2), 250 (×2), 251 (×2), 326 (×2), 329 (×2), 329 (×2), 363 (×2), 498 (×2), 524 (×2), 594 (×2), 659 (×2), 980 (×2), 1002 (×2), 1051 (×2), 1129 (×2)."]}, "run_times": {"this_calculation": ["r²SCAN single point, 9 runs (12 atoms, 128 k-points): 5 to 10 s each on 4 vCPUs (AMD EPYC), summing to 83 s.", "r²SCAN single point, 19 runs (24 atoms): from 10 s to 40 s (both of those: 64 k-points) on 16 vCPUs (Intel Xeon), summing to 5.0 min.", "r²SCAN DFPT permittivity and Born charges with their ground state (12 atoms, 72 k-points, further k-points of its own for the field's response): 6 s on 4 vCPUs (AMD EPYC).", "phonopy, phonon spectrum and thermal properties from given force constants (12 atoms): 5 s on 4 vCPUs (AMD EPYC).", "phonopy, phonon dispersion from given force constants (12 atoms): 2 s on 4 vCPUs (AMD EPYC).", "Together these used 87 vCPU-minutes."]}}